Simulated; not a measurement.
{"formula": "Li2MgPaS4", "space_group": "I-4m2", "property": "Bader charges", "method": {"name": "r²SCAN, with Bader's analysis of the density", "program": "our DFT code", "known_error": "In our tests on over 100 crystals, our DFT code's and VASP's mean charges of an element differed by 0.01 e in the median, and by about 0.3 e at most, in perchlorates, where our DFT code's match a calculation with all the electrons."}, "notes": ["Sites are numbered by element in the order of the structure's list, and are given only where an element's atoms differ by 0.05 e or more.", "A Bader charge is not an oxidation state: in a salt it's usually smaller, and in an alloy it also counts how the atoms share the space.", "Our own script averages the atoms' charges, and gives any maximum of the density on a bond between two like atoms of a non-metal or metalloid to those atoms.", "The remaining notes are on the crystal's structure and ground state.", "A partly filled 5f shell has several states in r²SCAN, and a calculation can end in one that is up to 0.1 eV per atom above the lowest, with another gap and another ranking of the magnetic orders.", "r²SCAN puts the filled 5f levels of protactinium too high and the empty ones too low, so the real gap may be much wider than r²SCAN's.", "r²SCAN can choose the wrong magnetic order, or give one to a crystal that really has none."], "caution": "The crystal's structure or ground state is in some doubt; see the notes after the results.", "structure": {"cell": {"a": 5.44, "c": 10.725}, "sites": [["Li", "2a", 0, 0, 0], ["Li", "2c", 0, 0.5, 0.25], ["Mg", "2b", 0, 0, 0.5], ["Pa", "2d", 0, 0.5, 0.75], ["S", "4e", 0, 0, 0.2591], ["S", "4f", 0, 0.5, 0.5003]], "relaxed_in": "r²SCAN", "starting_structure": "a calculated one, made by putting other elements into a structure from the Materials Project or the Crystallography Open Database and relaxing it with the learned potential PET-OMat"}, "values": {"mean_charges_e": {"Li": 0.91, "Mg": 1.71, "Pa": 2.24, "S": -1.44}, "charges_of_unlike_sites_e": {"S1": -1.4, "S2": -1.48}, "mean_basin_volumes_Å3": {"Li": 3.9, "Mg": 6.0, "Pa": 19.5, "S": 31.3}}, "ground_state": {"method": "r²SCAN", "program": "our DFT code", "energy_above_hull_meV_per_atom": null, "magnetic_order": "antiferromagnetic"}, "notes_on_the_results": {"notes": ["The remaining notes are on the crystal's structure and ground state.", "The ground state's moments on protactinium are the spins alone, without the orbital moments that spin–orbit coupling brings. The real moments on protactinium, and their order, may be quite different, or they may vanish.", "The f electrons can settle in several states here, and a plain start needn't reach the lowest. So after a first relaxation and search of the magnetic orders, our DFT code searched for it, on coarse settings and with no symmetry imposed. The r²SCAN structure and order were then found again, starting from that search's orbitals. A lower state may still exist, as in a larger cell. The crystal isn't compared with competing phases, since their orbitals weren't searched in that way. The ground state wasn't run with spin–orbit coupling, since such a run can't be started from chosen orbitals here."]}, "run_times": {"this_property": ["Our DFT code, r²SCAN single point with Bader charges (16 atoms, 128 k-points, spin-polarised): 4.0 min on 4 vCPUs (Intel Xeon)."]}}